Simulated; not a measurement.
{"formula": "CsTeSe3", "space_group": "P2_1/c", "property": "point defect", "of": {"defect": "interstitial H"}, "method": {"name": "DD-RSH-CAM supercell at one k-point, with the atoms held where r²SCAN+rVV10 left them after a search in PBEsol, and corrected for its size", "program": "VASP 6.6.1, with our DFT code for the band gap and the permittivities, and pydefect 0.10.1 for the correction"}, "notes": ["Charges from +1 to −1 were calculated, in a supercell of 60 atoms whose images lie 10.1 Å apart. There, at one mean-value k-point, away from Γ, VASP relaxed twelve defect structures with PBEsol, and then, with r²SCAN+rVV10, the best at each charge that the defect held. A relaxation stops, often at its first step in the second functional, once it is predicted to gain under 4 meV more in the first or 8 meV in the second, and that gain is counted. One that runs out of steps may have up to 50 meV left. The size correction (after Kumagai and Oba) uses a static permittivity of 8 to 23 by axis.", "VASP then ran DD-RSH-CAM on four of the defect's structures and on the perfect cell, with the atoms held. Those are the states that were stable in r²SCAN or might become so, and the hybrid hasn't tested any other charge. The valence-band top is the perfect cell's highest level, moved by r²SCAN's step from its k-point to the true top, and the gap of 1.5 eV is DD-RSH-CAM's by our DFT code. These values leave out spin–orbit coupling, which narrows the ground state's gap by 0.02 eV. DD-RSH-CAM's share of exact exchange falls from 100% at short range to 12% at long range, which is the inverse of the crystal's electronic permittivity, and is half way between at 0.4 Å.", "Only its likeliest places were calculated, so a lower one may have been missed. Only the nearest neighbours are listed, so longer bonds may be left out.", "The remaining notes are on the crystal's structure and ground state.", "Without spin–orbit coupling, a narrow gap in r²SCAN+rVV10 of a compound of Sb, Te, Hg or Tl can be too wide as well as too narrow."], "structure": {"cell": {"a": 7.44, "b": 6.756, "c": 13.426, "beta": 95.66}, "sites": [["Cs", "4e", 0.1384, 0.1104, 0.3568], ["Te", "4e", 0.3762, 0.5663, 0.6246], ["Se", "4e", 0.1151, 0.5975, 0.4678], ["Se", "4e", 0.3469, 0.0059, 0.7095], ["Se", "4e", 0.4528, 0.1982, 0.5798]], "relaxed_in": "r²SCAN+rVV10", "starting_structure": "a calculated one from the Materials Project"}, "values": {"host_band_gap_eV": 1.49, "stable_charges": [1, -1], "transition_levels": [{"charges": "+1/-1", "above_valence_band_eV": 0.59, "below_conduction_band_eV": 0.9}]}, "ground_state": {"method": "r²SCAN+rVV10", "program": "our DFT code", "energy_above_hull_meV_per_atom": 0, "magnetic_order": "none"}, "notes_on_the_results": {"notes": ["As the Fermi level rises through the gap, the defect's charge goes from +1 to −1. (+1/−1) lies 0.59 eV above the valence-band top and 0.90 eV below the conduction-band bottom. It takes more than one electron at once (negative U), and there the charge 0 lies 0.17 eV higher.", "Counting from the valence-band top, the study from r²SCAN+rVV10's energies, in HSE06's gap of 1.3 eV, has (+1/−1) at 0.31 eV. That puts (+1/−1) 0.99 eV below HSE06's conduction-band bottom.", "At a charge of +1, it has 1 Se at 1.51 Å. At a charge of −1, it has 1 Se at 1.48 Å."], "on_the_method": {"known_error": "This sort of defect wasn't checked systematically, but donors' levels deeper than 0.1 eV were 0.4 eV from measured ones on average, and anion vacancies' 0.2 eV."}}, "run_times": {"this_property": ["Our DFT code, r²SCAN DFPT permittivity and Born charges with their ground state (20 atoms, 36 k-points, further k-points of its own for the field's response): 11 min on 4 vCPUs (AMD EPYC).", "Our DFT code, RPA@r²SCAN dielectric matrix at one q-point with its ground state (20 atoms, 2 k-points, 2,802 empty bands, 100 eV screening cutoff): 2.9 min on 16 vCPUs (AMD EPYC).", "Our DFT code, DD-RSH-CAM single point (20 atoms, 24 k-points): 5.6 min on 32 vCPUs (Intel Xeon).", "Our DFT code, DD-RSH-CAM's screened stand-in single point with band energies (20 atoms, 24 k-points, bands at 3 k-points): 8.4 min on 32 vCPUs (Intel Xeon).", "Our DFT code, r²SCAN single point (20 atoms, 18 k-points): 13 s on 4 vCPUs (Intel Xeon 6975P-C).", "Our DFT code, r²SCAN single point (20 atoms, 60 k-points): 12 s on 16 vCPUs (AMD EPYC).", "Our DFT code, r²SCAN single point with band energies, 4 runs (20 atoms): from 16 s (18 k-points, bands at 10 k-points) to 97 s (18 k-points, bands at 26 k-points) on 4 vCPUs, summing to 4.0 min.", "Our DFT code, HSE06 single point with band energies (20 atoms, 24 k-points, bands at 3 k-points): 6.1 min on 32 vCPUs (Intel Xeon).", "Our DFT code, r²SCAN DFPT Γ-point phonons, permittivity and Born charges with their ground state (20 atoms, 36 k-points, further k-points of its own for the field's response): 4.0 min on 16 vCPUs (AMD EPYC).", "pydefect, finite-size charge corrections, 39 runs: 2 to 5 s each on 4 vCPUs (AMD EPYC), summing to 2.0 min.", "Its runs, timed or not, include those on the perfect crystal, and the semilocal search for the defect's structures."]}}